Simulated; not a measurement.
{"material": "amorphous SiO₂/largely crystalline HfO₂ with an oxide layer of Ce", "family": "dipole layers between amorphous silica and largely crystalline hafnia", "design": {"dopant": "Ce", "codopant": null, "share": 50}, "added_cations_1e14_per_cm2": {"Ce": 7.26}, "method": "Learned potentials made this structure. NEP89 quenched the two films, and PET-MAD relaxed them, and then, with every mass set to 25 u, melted the middle of the stack at 5000 K, held it at 3200 K for 4.5 ps, cooled it to 1400 K in 9 ps and then to 100 K, and relaxed it. r²SCAN at 500 eV (PAW, Γ point, dipole correction) then relaxed it for up to 12 steps, towards 0.12 eV/Å. Atoms tagged 0 stayed where the potentials put them, and those tagged 2 moved as one body. The undoped stacks' and crystalline oxides' values were calculated beforehand in the DFT code, with the same PAW files. A threshold shift is the vacuum step of a blank, which is the same stack with a layer of HfO₂, less this stack's.", "check_against_measurements": "This method missed its check: for six elements, differences between mean shifts were 0.32 V off, where 0.25 was allowed and predicting no change gives 0.44. That supports a large change's direction, and not its size. The other quantities are unchecked. No measured shift was compared for Ce.", "limits": "There is no silicon channel, gate metal or fixed charge, and the layer was put at the interface by hand. The potentials have no explicit long-range electrostatics. PET-MAD's energies favour large dipoles more than r²SCAN's do, so it probably exaggerates differences between layers. The slab's free faces can set its gap. The melt's height is fixed by an assumed volume for each oxide, which the added thickness mostly repeats.", "note": "This is one small glass. Its step scatters from glass to glass by 0.6 to 1.2 V, depending on the layer, so only the mean of many is a prediction. A state's shares are as the DFT code divides it among the atoms, and another division would give other shares.", "zero_of_the_shifts": "The blank only adds HfO₂ to HfO₂, which should shift nothing, yet its vacuum step lies 0.26 ± 0.05 V from that of the stack with no layer, for an unknown cause. So the zero of these shifts is unsure by about that much, and those from the blank were mostly more negative than the measured ones.", "threshold_shift_of_all_cells_V": {"mean": -0.481, "standard_error": 0.057, "cells": 124, "mean_from_the_stack_with_no_layer": -0.22}, "r2SCAN": {"vacuum_step_hafnia_less_silica_eV": -0.781, "slab_gap_eV": 0.906, "highest_filled_state_shares": {"O": 0.95, "Si": 0.0, "Hf": 0.04, "Ce": 0.0}, "lowest_empty_state_shares": {"O": 0.04, "Si": 0.0, "Hf": 0.0, "Ce": 0.96}, "threshold_shift_V": 0.234, "largest_force_left_eV_per_angstrom": 0.105, "dopants": {"Ce": {"effective_coordination_number": 4.87, "oxygen_bond_angstrom": 2.216, "share_of_its_oxygens_on_Si": 0.44, "share_of_its_oxygens_on_Hf": 0.62}}, "Si_O_Si_bridges": 40, "oxygens_on_one_Si": 16, "O_O_bonds": 0}, "structure_from_the_learned_potentials": {"cell_angstrom": [10.5, 10.5, 30.0], "elements": "O O Si Si O O O O O Si O O O Si Si Si O O Si O Si O O Si O Si O Si O O O O O O O Si Si O Si O Si Si Si O O O Si Si O Si O O O O Si O O Si O O O O O O Si O O O O O Si O Hf O O O O Hf Hf Hf O O O O O Hf O Hf O Hf O O O O Hf Hf O O Hf O O O Hf Hf Hf O O O O Hf O O Hf O O Hf Hf O O O O O O O O Hf O Hf O O O O Hf O O O Hf Hf O Hf O O Hf O O O O Ce Ce O O O Ce O O Ce O O Ce O Ce O Ce Ce O O O O", "tags": "010111000101001111101011001110110110000000100001010000011011101101010011221212221111212121112222121211121222112221121122122111121112122122211212111111111111111111111111", "positions_angstrom": [[4.548, 9.423, 6.488], [9.84, 3.616, 9.535], [1.286, 8.733, 9.097], [0.156, 3.457, 10.933], [4.869, 0.926, 13.315], [3.648, 1.439, 11.09], [8.358, 1.677, 8.658], [8.595, 7.397, 7.951], [8.01, 4.345, 7.763], [4.621, 5.502, 10.296], [7.079, 8.586, 5.998], [1.072, 2.059, 11.055], [4.397, 6.359, 8.875], [4.321, 5.8, 7.378], [2.395, 9.236, 14.305], [10.225, 7.728, 13.711], [8.719, 8.715, 10.124], [3.759, 4.424, 14.648], [7.491, 6.139, 11.409], [0.946, 1.65, 8.64], [9.309, 7.372, 9.403], [2.76, 8.645, 8.409], [5.94, 1.487, 9.891], [3.409, 1.195, 12.689], [8.089, 6.135, 5.772], [7.242, 4.876, 6.419], [7.761, 10.191, 12.412], [4.478, 2.249, 9.948], [1.378, 8.035, 13.754], [6.336, 0.711, 5.516], [3.619, 5.973, 11.484], [5.003, 3.744, 16.99], [6.229, 2.314, 7.555], [7.382, 7.632, 12.095], [2.555, 1.644, 18.886], [0.662, 1.818, 7.029], [0.393, 9.435, 6.422], [3.767, 2.085, 8.49], [6.037, 2.273, 5.958], [2.039, 2.406, 6.453], [8.977, 3.139, 8.227], [6.831, 1.205, 8.556], [0.657, 0.837, 10.022], [0.237, 0.528, 6.123], [6.647, 10.227, 7.935], [4.456, 2.57, 5.817], [3.451, 2.866, 7.073], [8.37, 8.871, 11.71], [1.895, 8.942, 5.98], [4.879, 4.862, 15.779], [9.952, 2.892, 6.944], [6.951, 3.549, 5.446], [3.434, 4.455, 7.355], [9.718, 8.455, 5.829], [8.378, 7.651, 6.364], [4.551, 3.86, 10.19], [1.141, 4.678, 11.252], [3.227, 8.516, 6.835], [9.7, 0.558, 10.651], [2.741, 2.548, 13.265], [9.135, 7.973, 14.842], [3.613, 6.975, 6.508], [0.657, 6.603, 16.205], [6.16, 5.864, 10.583], [6.135, 9.835, 6.438], [8.771, 6.172, 10.364], [0.512, 7.299, 9.274], [1.201, 4.123, 14.493], [0.296, 9.447, 8.035], [5.799, 5.492, 6.812], [2.558, 3.248, 14.736], [1.442, 9.901, 10.223], [1.549, 0.197, 23.024], [5.384, 8.951, 22.545], [6.206, 8.181, 15.495], [0.18, 0.2, 24.497], [4.391, 9.488, 18.612], [9.386, 1.946, 24.124], [1.548, 7.197, 23.023], [9.386, 8.945, 24.127], [10.443, 6.674, 18.743], [4.087, 10.273, 20.846], [9.306, 1.639, 19.889], [6.937, 8.395, 18.419], [5.429, 7.2, 24.503], [9.444, 0.777, 16.035], [8.241, 0.196, 24.552], [8.184, 6.692, 19.191], [2.661, 1.947, 22.74], [7.948, 8.423, 16.46], [3.722, 4.637, 19.921], [6.472, 4.874, 15.421], [0.181, 7.199, 24.497], [8.24, 3.697, 24.551], [4.133, 8.945, 24.128], [6.797, 7.197, 23.029], [6.802, 7.139, 20.84], [0.134, 5.452, 22.54], [7.191, 2.073, 19.967], [7.909, 1.947, 22.741], [8.712, 4.691, 18.786], [2.558, 7.636, 18.281], [0.637, 2.344, 19.1], [1.548, 3.697, 23.023], [7.176, 4.284, 17.349], [8.24, 7.196, 24.554], [5.429, 0.198, 24.502], [7.91, 5.448, 22.74], [3.93, 8.718, 14.304], [0.834, 8.235, 17.35], [7.911, 8.946, 22.741], [5.429, 3.698, 24.503], [4.133, 5.446, 24.129], [2.791, 2.28, 15.972], [1.542, 3.416, 20.82], [4.134, 1.945, 24.13], [5.772, 8.967, 20.121], [4.319, 6.26, 16.352], [0.134, 8.951, 22.54], [5.383, 5.451, 22.546], [1.663, 7.401, 20.935], [0.18, 3.698, 24.496], [2.988, 3.698, 24.551], [0.926, 9.436, 19.05], [8.837, 2.065, 14.437], [3.449, 1.621, 20.689], [6.659, 3.79, 20.884], [6.798, 0.196, 23.03], [1.031, 4.155, 18.285], [4.34, 7.454, 20.331], [4.893, 0.07, 16.141], [2.989, 0.196, 24.552], [5.354, 5.576, 20.415], [0.134, 1.952, 22.538], [2.662, 8.947, 22.737], [10.464, 1.798, 17.35], [9.385, 5.446, 24.125], [6.797, 3.697, 23.029], [5.382, 1.952, 22.545], [10.194, 5.266, 17.265], [6.344, 5.606, 18.688], [2.988, 7.196, 24.55], [2.687, 8.928, 19.997], [2.661, 5.447, 22.739], [1.615, 0.295, 20.95], [9.623, 9.45, 17.123], [10.281, 6.158, 13.276], [9.824, 9.972, 20.516], [1.824, 5.514, 19.929], [7.622, 5.049, 12.566], [9.841, 8.702, 12.432], [2.377, 10.488, 13.196], [4.277, 8.307, 16.743], [8.912, 4.12, 16.178], [7.638, 10.375, 15.672], [2.03, 5.633, 12.891], [8.374, 6.564, 17.142], [9.033, 8.258, 20.171], [9.804, 0.917, 12.782], [9.634, 3.174, 12.172], [8.91, 4.276, 14.019], [2.076, 9.239, 15.941], [6.005, 9.927, 14.215], [4.364, 1.634, 17.414], [7.136, 2.387, 18.002], [5.102, 1.891, 19.578], [6.988, 0.128, 20.757], [0.053, 0.112, 14.571]]}, "structure_after_r2SCAN": {"cell_angstrom": [10.5, 10.5, 30.0], "elements": "O O Si Si O O O O O Si O O O Si Si Si O O Si O Si O O Si O Si O Si O O O O O O O Si Si O Si O Si Si Si O O O Si Si O Si O O O O Si O O Si O O O O O O Si O O O O O Si O Hf O O O O Hf Hf Hf O O O O O Hf O Hf O Hf O O O O Hf Hf O O Hf O O O Hf Hf Hf O O O O Hf O O Hf O O Hf Hf O O O O O O O O Hf O Hf O O O O Hf O O O Hf Hf O Hf O O Hf O O O O Ce Ce O O O Ce O O Ce O O Ce O Ce O Ce Ce O O O O", "tags": "010111000101001111101011001110110110000000100001010000011011101101010011221212221111212121112222121211121222112221121122122111121112122122211212111111111111111111111111", "positions_angstrom": [[4.548, 9.423, 6.488], [9.853, 3.634, 9.536], [1.286, 8.733, 9.097], [0.256, 3.558, 10.892], [5.283, 1.034, 13.154], [3.726, 1.571, 11.087], [8.358, 1.677, 8.658], [8.595, 7.397, 7.951], [8.01, 4.345, 7.763], [4.756, 5.553, 10.259], [7.079, 8.586, 5.998], [1.137, 2.142, 11.046], [4.397, 6.359, 8.875], [4.321, 5.8, 7.378], [2.852, 9.309, 14.209], [10.614, 7.918, 13.63], [8.81, 8.763, 10.087], [4.779, 4.39, 14.567], [7.563, 6.239, 11.373], [0.946, 1.65, 8.64], [9.339, 7.393, 9.377], [2.76, 8.645, 8.409], [5.973, 1.498, 9.893], [3.769, 1.326, 12.694], [8.089, 6.135, 5.772], [7.242, 4.876, 6.419], [7.98, 10.217, 12.432], [4.545, 2.31, 9.909], [1.758, 8.202, 13.59], [6.336, 0.711, 5.516], [3.811, 6.006, 11.494], [5.989, 3.789, 16.918], [6.229, 2.314, 7.555], [7.635, 7.693, 12.138], [3.446, 1.894, 18.75], [0.662, 1.818, 7.029], [0.393, 9.435, 6.422], [3.767, 2.085, 8.49], [6.037, 2.273, 5.958], [2.039, 2.406, 6.453], [8.977, 3.139, 8.227], [6.831, 1.205, 8.556], [0.698, 0.881, 10.058], [0.237, 0.528, 6.123], [6.647, 10.227, 7.935], [4.456, 2.57, 5.817], [3.451, 2.866, 7.073], [8.621, 8.931, 11.689], [1.895, 8.942, 5.98], [5.66, 4.971, 15.813], [9.952, 2.892, 6.944], [6.951, 3.549, 5.446], [3.434, 4.455, 7.355], [9.718, 8.455, 5.829], [8.378, 7.651, 6.364], [4.737, 3.919, 10.12], [1.286, 4.765, 11.156], [3.227, 8.516, 6.835], [9.752, 0.635, 10.726], [3.208, 2.718, 13.324], [9.661, 8.365, 14.8], [3.613, 6.975, 6.508], [1.406, 6.971, 16.079], [6.246, 6.097, 10.494], [6.135, 9.835, 6.438], [8.846, 6.194, 10.352], [0.512, 7.299, 9.274], [2.148, 4.533, 14.688], [0.296, 9.447, 8.035], [5.799, 5.492, 6.812], [3.404, 3.482, 14.755], [1.457, 9.922, 10.208], [2.498, 0.471, 22.862], [6.333, 9.225, 22.383], [6.714, 8.313, 15.537], [1.129, 0.474, 24.335], [5.136, 9.727, 18.43], [10.335, 2.22, 23.962], [2.497, 7.471, 22.861], [10.335, 9.219, 23.965], [11.255, 6.914, 18.622], [4.992, 10.557, 20.675], [10.221, 1.905, 19.793], [7.714, 8.665, 18.372], [6.378, 7.474, 24.341], [9.735, 1.267, 16.18], [9.19, 0.47, 24.39], [9.059, 6.955, 19.061], [3.61, 2.221, 22.578], [8.487, 8.75, 16.437], [4.634, 4.832, 19.853], [7.244, 5.237, 15.44], [1.13, 7.473, 24.336], [9.189, 3.971, 24.389], [5.082, 9.219, 23.966], [7.746, 7.471, 22.867], [7.68, 7.402, 20.711], [1.082, 5.726, 22.378], [8.104, 2.289, 19.832], [8.858, 2.221, 22.579], [9.587, 4.928, 18.627], [3.182, 7.952, 18.147], [1.516, 2.611, 18.923], [2.497, 3.971, 22.861], [8.07, 4.45, 17.308], [9.189, 7.47, 24.392], [6.378, 0.472, 24.34], [8.858, 5.722, 22.578], [4.35, 8.691, 14.174], [1.33, 8.597, 17.282], [8.86, 9.22, 22.579], [6.378, 3.972, 24.341], [5.082, 5.72, 23.967], [3.586, 2.537, 16.018], [2.449, 3.68, 20.647], [5.083, 2.219, 23.968], [6.566, 9.208, 20.019], [4.897, 6.222, 16.46], [1.083, 9.225, 22.378], [6.332, 5.725, 22.384], [2.557, 7.682, 20.768], [1.129, 3.972, 24.334], [3.937, 3.972, 24.389], [1.698, 9.834, 18.905], [8.856, 2.434, 14.519], [4.368, 1.928, 20.537], [7.587, 4.031, 20.697], [7.747, 0.47, 22.868], [1.887, 4.442, 18.136], [5.192, 7.681, 20.108], [5.241, 0.114, 15.903], [3.938, 0.47, 24.39], [6.25, 5.825, 20.273], [1.082, 2.226, 22.376], [3.611, 9.221, 22.575], [11.186, 2.119, 17.232], [10.334, 5.72, 23.963], [7.746, 3.971, 22.867], [6.331, 2.226, 22.383], [11.054, 5.543, 17.067], [7.225, 5.852, 18.539], [3.937, 7.47, 24.388], [3.479, 9.269, 19.843], [3.61, 5.721, 22.577], [2.556, 0.574, 20.796], [10.146, 9.88, 17.085], [10.562, 6.301, 13.342], [10.63, 10.273, 20.458], [2.727, 5.789, 19.746], [7.566, 5.081, 12.469], [10.126, 8.747, 12.302], [2.788, 10.617, 13.216], [4.757, 8.363, 16.656], [9.695, 4.442, 16.023], [8.023, 10.629, 15.648], [2.212, 5.685, 12.831], [9.265, 6.952, 17.042], [9.894, 8.556, 19.984], [9.808, 1.176, 12.863], [9.819, 3.406, 12.221], [8.922, 4.565, 13.973], [2.527, 9.46, 15.809], [6.372, 9.991, 14.129], [5.145, 1.688, 17.282], [8.271, 2.465, 17.798], [6.043, 2.111, 19.374], [7.932, 0.382, 20.61], [0.279, 0.698, 14.582]]}, "run_times": ["melt and quench of 2 cells with the learned potential PET-MAD, 64 runs (168 atoms): 2,114 to 5,692 s each on 4 vCPUs (AMD EPYC, Intel Xeon).", "r²SCAN relaxation, 128 runs (168 atoms): 595 to 18,327 s each on 16 vCPUs (AMD EPYC, Intel Xeon).", "HSE06 single point, 4 runs (168 atoms): 548 to 1,435 s each on 16 vCPUs (AMD EPYC, Intel Xeon)."]}